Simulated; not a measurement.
{"series": "on α-cristobalite SiO₂(101) with 4.9 single silanols per nm²: first WCl₆ binds at O–H and loses Cl as HCl; and in this step HY replaces the grafted group's Cl with Y, releasing HCl", "what_changes": "the molecule HY", "about": "These values are gathered from the members' own records, and the series may have further members that aren't given here. A pair of members is compared in the methods that have both. The methods disagree on it if two put it in opposite orders, each by more than any stated margin, and it's otherwise too close to tell if one is within that margin. Signs are counted likewise. A percentage is null where the mean size is within the margin. Agreement between methods doesn't show that they're right.", "quantities": [{"quantity": "the barrier from the lowest earlier minimum on the surface to the saddle, in eV", "methods_and_checks": ["Plane-wave PAW DFT on slabs in VASP 6.6.1, with no zero-point terms. A learned potential proposed the structures, r²SCAN+rVV10 converged them, and any other method is a single point on those. This sort of step missed our check against measurements. Against 4 measured apparent activation energies, of silanes with silica's OH and of water with Al–CH₃, with zero-point terms added, r²SCAN+rVV10 was off by 0.27 eV on average (31% of their mean size), and too low in 2. On the same structures the error was 0.26 eV (30%) in HSE06-D3(BJ), 0.28 eV (33%) in rev-vdW-DF2, 0.48 eV (56%) in RPBE. Of 5 differences over 0.3 eV between those cases, r²SCAN+rVV10 had the right sign in 3, and was off by 0.45 eV (55%) on average. One reference was measured in supercritical CO₂, and one is our slope through two measured rates. No barrier of a metal precursor, or on a nitride, was checked. As a rough test of energies, one molecule's ligand exchanges in r²SCAN+rVV10 released this share of a whole cycle's measured heat, which includes the film's condensation: 72% for Al₂O₃. These checks, and any counts of repeated searches, are from calculations in our DFT code, another code. On our DFT code's structures for 81 cases, VASP's barriers and energies differed from that code's by a mean 0.016 eV in r²SCAN+rVV10 (1.4% of their mean size), by 0.009 eV or less in HSE06-D3(BJ) and RPBE (under 1%), and by 0.031 eV in rev-vdW-DF2 (3%). In the 38 quickest of 64 cases that were repeated whole, r²SCAN+rVV10's values differed by a median 0.013 eV (1%). But three of those searches ended with another path or site, and had values up to fourfold, or 1.5 eV, apart. RPBE has no dispersion term, so can put a state that dispersion binds, as it does a large adsorbed molecule, far too high. The methods' agreement is therefore also counted without it. A value “on a cluster” is a hybrid's on the slab, corrected to the named method on a cluster that is cut from it, and so isn't independent of that hybrid's."], "members": [{"member": "H₂O", "r²SCAN+rVV10": 1.21, "HSE06-D3(BJ)": 1.3, "rev-vdW-DF2": 1.21, "RPBE": 1.34, "ωB97M-V on a cluster": 1.27}, {"member": "NH₃", "r²SCAN+rVV10": 1.1, "HSE06-D3(BJ)": 1.09, "rev-vdW-DF2": 1.09, "RPBE": 1.2, "ωB97M-V on a cluster": 1.22}], "agreement": {"margin": 0.03, "all methods but RPBE and ωB97M-V on a cluster": {"on_each_member's_sign": {"agree": 2, "disagree": 0}, "on_each_pair's_order": {"agree": 1, "disagree": 0}}, "all methods": {"on_each_member's_sign": {"agree": 2, "disagree": 0}, "on_each_pair's_order": {"agree": 1, "disagree": 0}}, "HSE06-D3(BJ) against r²SCAN+rVV10": {"on_each_member's_sign": {"agree": 2, "disagree": 0}, "on_each_pair's_order": {"agree": 1, "disagree": 0}, "mean_difference": 0.04, "mean_absolute_difference_as_percent_of_the_mean_size": 4.3, "mean_absolute_difference_in_changes_between_members_as_percent_of_their_mean_size": 90.9}, "rev-vdW-DF2 against r²SCAN+rVV10": {"on_each_member's_sign": {"agree": 2, "disagree": 0}, "on_each_pair's_order": {"agree": 1, "disagree": 0}, "mean_difference": -0.005, "mean_absolute_difference_as_percent_of_the_mean_size": 0.4, "mean_absolute_difference_in_changes_between_members_as_percent_of_their_mean_size": 9.1}, "RPBE against r²SCAN+rVV10": {"on_each_member's_sign": {"agree": 2, "disagree": 0}, "on_each_pair's_order": {"agree": 1, "disagree": 0}, "mean_difference": 0.115, "mean_absolute_difference_as_percent_of_the_mean_size": 10.0, "mean_absolute_difference_in_changes_between_members_as_percent_of_their_mean_size": 27.3}, "ωB97M-V on a cluster against r²SCAN+rVV10": {"on_each_member's_sign": {"agree": 2, "disagree": 0}, "on_each_pair's_order": {"agree": 1, "disagree": 0}, "mean_difference": 0.09, "mean_absolute_difference_as_percent_of_the_mean_size": 7.8, "mean_absolute_difference_in_changes_between_members_as_percent_of_their_mean_size": 54.5}}}, {"quantity": "the largest rise on the whole way from the reactants to the products, any desorption included, in eV", "methods_and_checks": ["Plane-wave PAW DFT on slabs in VASP 6.6.1, with no zero-point terms. A learned potential proposed the structures, r²SCAN+rVV10 converged them, and any other method is a single point on those. This sort of step missed our check against measurements. Against 4 measured apparent activation energies, of silanes with silica's OH and of water with Al–CH₃, with zero-point terms added, r²SCAN+rVV10 was off by 0.27 eV on average (31% of their mean size), and too low in 2. On the same structures the error was 0.26 eV (30%) in HSE06-D3(BJ), 0.28 eV (33%) in rev-vdW-DF2, 0.48 eV (56%) in RPBE. Of 5 differences over 0.3 eV between those cases, r²SCAN+rVV10 had the right sign in 3, and was off by 0.45 eV (55%) on average. One reference was measured in supercritical CO₂, and one is our slope through two measured rates. No barrier of a metal precursor, or on a nitride, was checked. As a rough test of energies, one molecule's ligand exchanges in r²SCAN+rVV10 released this share of a whole cycle's measured heat, which includes the film's condensation: 72% for Al₂O₃. These checks, and any counts of repeated searches, are from calculations in our DFT code, another code. On our DFT code's structures for 81 cases, VASP's barriers and energies differed from that code's by a mean 0.016 eV in r²SCAN+rVV10 (1.4% of their mean size), by 0.009 eV or less in HSE06-D3(BJ) and RPBE (under 1%), and by 0.031 eV in rev-vdW-DF2 (3%). In the 38 quickest of 64 cases that were repeated whole, r²SCAN+rVV10's values differed by a median 0.013 eV (1%). But three of those searches ended with another path or site, and had values up to fourfold, or 1.5 eV, apart. RPBE has no dispersion term, so can put a state that dispersion binds, as it does a large adsorbed molecule, far too high. The methods' agreement is therefore also counted without it. A value “on a cluster” is a hybrid's on the slab, corrected to the named method on a cluster that is cut from it, and so isn't independent of that hybrid's."], "members": [{"member": "H₂O", "r²SCAN+rVV10": 1.21, "HSE06-D3(BJ)": 1.3, "rev-vdW-DF2": 1.21, "RPBE": 1.34, "ωB97M-V on a cluster": 1.27}, {"member": "NH₃", "r²SCAN+rVV10": 1.1, "HSE06-D3(BJ)": 1.09, "rev-vdW-DF2": 1.09, "RPBE": 1.2, "ωB97M-V on a cluster": 1.22}], "agreement": {"margin": 0.03, "all methods but RPBE and ωB97M-V on a cluster": {"on_each_member's_sign": {"agree": 2, "disagree": 0}, "on_each_pair's_order": {"agree": 1, "disagree": 0}}, "all methods": {"on_each_member's_sign": {"agree": 2, "disagree": 0}, "on_each_pair's_order": {"agree": 1, "disagree": 0}}, "HSE06-D3(BJ) against r²SCAN+rVV10": {"on_each_member's_sign": {"agree": 2, "disagree": 0}, "on_each_pair's_order": {"agree": 1, "disagree": 0}, "mean_difference": 0.04, "mean_absolute_difference_as_percent_of_the_mean_size": 4.3, "mean_absolute_difference_in_changes_between_members_as_percent_of_their_mean_size": 90.9}, "rev-vdW-DF2 against r²SCAN+rVV10": {"on_each_member's_sign": {"agree": 2, "disagree": 0}, "on_each_pair's_order": {"agree": 1, "disagree": 0}, "mean_difference": -0.005, "mean_absolute_difference_as_percent_of_the_mean_size": 0.4, "mean_absolute_difference_in_changes_between_members_as_percent_of_their_mean_size": 9.1}, "RPBE against r²SCAN+rVV10": {"on_each_member's_sign": {"agree": 2, "disagree": 0}, "on_each_pair's_order": {"agree": 1, "disagree": 0}, "mean_difference": 0.115, "mean_absolute_difference_as_percent_of_the_mean_size": 10.0, "mean_absolute_difference_in_changes_between_members_as_percent_of_their_mean_size": 27.3}, "ωB97M-V on a cluster against r²SCAN+rVV10": {"on_each_member's_sign": {"agree": 2, "disagree": 0}, "on_each_pair's_order": {"agree": 1, "disagree": 0}, "mean_difference": 0.09, "mean_absolute_difference_as_percent_of_the_mean_size": 7.8, "mean_absolute_difference_in_changes_between_members_as_percent_of_their_mean_size": 54.5}}}, {"quantity": "the saddle's energy from the gas, in eV", "methods_and_checks": ["Plane-wave PAW DFT on slabs in VASP 6.6.1, with no zero-point terms. A learned potential proposed the structures, r²SCAN+rVV10 converged them, and any other method is a single point on those. This sort of step missed our check against measurements. Against 4 measured apparent activation energies, of silanes with silica's OH and of water with Al–CH₃, with zero-point terms added, r²SCAN+rVV10 was off by 0.27 eV on average (31% of their mean size), and too low in 2. On the same structures the error was 0.26 eV (30%) in HSE06-D3(BJ), 0.28 eV (33%) in rev-vdW-DF2, 0.48 eV (56%) in RPBE. Of 5 differences over 0.3 eV between those cases, r²SCAN+rVV10 had the right sign in 3, and was off by 0.45 eV (55%) on average. One reference was measured in supercritical CO₂, and one is our slope through two measured rates. No barrier of a metal precursor, or on a nitride, was checked. As a rough test of energies, one molecule's ligand exchanges in r²SCAN+rVV10 released this share of a whole cycle's measured heat, which includes the film's condensation: 72% for Al₂O₃. These checks, and any counts of repeated searches, are from calculations in our DFT code, another code. On our DFT code's structures for 81 cases, VASP's barriers and energies differed from that code's by a mean 0.016 eV in r²SCAN+rVV10 (1.4% of their mean size), by 0.009 eV or less in HSE06-D3(BJ) and RPBE (under 1%), and by 0.031 eV in rev-vdW-DF2 (3%). In the 38 quickest of 64 cases that were repeated whole, r²SCAN+rVV10's values differed by a median 0.013 eV (1%). But three of those searches ended with another path or site, and had values up to fourfold, or 1.5 eV, apart. RPBE has no dispersion term, so can put a state that dispersion binds, as it does a large adsorbed molecule, far too high. The methods' agreement is therefore also counted without it. A value “on a cluster” is a hybrid's on the slab, corrected to the named method on a cluster that is cut from it, and so isn't independent of that hybrid's."], "members": [{"member": "H₂O", "r²SCAN+rVV10": 0.43, "HSE06-D3(BJ)": 0.53, "rev-vdW-DF2": 0.48, "RPBE": 0.95, "ωB97M-V on a cluster": 0.5}, {"member": "NH₃", "r²SCAN+rVV10": 0.4, "HSE06-D3(BJ)": 0.42, "rev-vdW-DF2": 0.4, "RPBE": 0.83, "ωB97M-V on a cluster": 0.61}], "agreement": {"margin": 0.03, "all methods but RPBE and ωB97M-V on a cluster": {"on_each_member's_sign": {"agree": 2, "disagree": 0}, "on_each_pair's_order": {"agree": 0, "disagree": 0, "too_close_to_tell": 1}}, "all methods": {"on_each_member's_sign": {"agree": 2, "disagree": 0}, "on_each_pair's_order": {"agree": 0, "disagree": 1}}, "HSE06-D3(BJ) against r²SCAN+rVV10": {"on_each_member's_sign": {"agree": 2, "disagree": 0}, "on_each_pair's_order": {"agree": 0, "disagree": 0, "too_close_to_tell": 1}, "mean_difference": 0.06, "mean_absolute_difference_as_percent_of_the_mean_size": 14.5, "mean_absolute_difference_in_changes_between_members_as_percent_of_their_mean_size": null}, "rev-vdW-DF2 against r²SCAN+rVV10": {"on_each_member's_sign": {"agree": 2, "disagree": 0}, "on_each_pair's_order": {"agree": 0, "disagree": 0, "too_close_to_tell": 1}, "mean_difference": 0.025, "mean_absolute_difference_as_percent_of_the_mean_size": 6.0, "mean_absolute_difference_in_changes_between_members_as_percent_of_their_mean_size": null}, "RPBE against r²SCAN+rVV10": {"on_each_member's_sign": {"agree": 2, "disagree": 0}, "on_each_pair's_order": {"agree": 0, "disagree": 0, "too_close_to_tell": 1}, "mean_difference": 0.475, "mean_absolute_difference_as_percent_of_the_mean_size": 114.5, "mean_absolute_difference_in_changes_between_members_as_percent_of_their_mean_size": null}, "ωB97M-V on a cluster against r²SCAN+rVV10": {"on_each_member's_sign": {"agree": 2, "disagree": 0}, "on_each_pair's_order": {"agree": 0, "disagree": 0, "too_close_to_tell": 1}, "mean_difference": 0.14, "mean_absolute_difference_as_percent_of_the_mean_size": 33.7, "mean_absolute_difference_in_changes_between_members_as_percent_of_their_mean_size": null}}}, {"quantity": "the adsorption energy, in eV", "methods_and_checks": ["Plane-wave PAW DFT on slabs in VASP 6.6.1, with no zero-point terms. A learned potential proposed the structures, r²SCAN+rVV10 converged them, and any other method is a single point on those. This sort of step missed our check against measurements. Against 4 measured apparent activation energies, of silanes with silica's OH and of water with Al–CH₃, with zero-point terms added, r²SCAN+rVV10 was off by 0.27 eV on average (31% of their mean size), and too low in 2. On the same structures the error was 0.26 eV (30%) in HSE06-D3(BJ), 0.28 eV (33%) in rev-vdW-DF2, 0.48 eV (56%) in RPBE. Of 5 differences over 0.3 eV between those cases, r²SCAN+rVV10 had the right sign in 3, and was off by 0.45 eV (55%) on average. One reference was measured in supercritical CO₂, and one is our slope through two measured rates. No barrier of a metal precursor, or on a nitride, was checked. As a rough test of energies, one molecule's ligand exchanges in r²SCAN+rVV10 released this share of a whole cycle's measured heat, which includes the film's condensation: 72% for Al₂O₃. These checks, and any counts of repeated searches, are from calculations in our DFT code, another code. On our DFT code's structures for 81 cases, VASP's barriers and energies differed from that code's by a mean 0.016 eV in r²SCAN+rVV10 (1.4% of their mean size), by 0.009 eV or less in HSE06-D3(BJ) and RPBE (under 1%), and by 0.031 eV in rev-vdW-DF2 (3%). In the 38 quickest of 64 cases that were repeated whole, r²SCAN+rVV10's values differed by a median 0.013 eV (1%). But three of those searches ended with another path or site, and had values up to fourfold, or 1.5 eV, apart. RPBE has no dispersion term, so can put a state that dispersion binds, as it does a large adsorbed molecule, far too high. The methods' agreement is therefore also counted without it. A value “on a cluster” is a hybrid's on the slab, corrected to the named method on a cluster that is cut from it, and so isn't independent of that hybrid's."], "members": [{"member": "H₂O", "r²SCAN+rVV10": -0.78, "HSE06-D3(BJ)": -0.77, "rev-vdW-DF2": -0.72, "RPBE": -0.38, "ωB97M-V on a cluster": -0.77}, {"member": "NH₃", "r²SCAN+rVV10": -0.7, "HSE06-D3(BJ)": -0.67, "rev-vdW-DF2": -0.69, "RPBE": -0.37, "ωB97M-V on a cluster": -0.61}], "agreement": {"margin": 0.03, "all methods but RPBE and ωB97M-V on a cluster": {"on_each_member's_sign": {"agree": 2, "disagree": 0}, "on_each_pair's_order": {"agree": 0, "disagree": 0, "too_close_to_tell": 1}}, "all methods": {"on_each_member's_sign": {"agree": 2, "disagree": 0}, "on_each_pair's_order": {"agree": 0, "disagree": 0, "too_close_to_tell": 1}}, "HSE06-D3(BJ) against r²SCAN+rVV10": {"on_each_member's_sign": {"agree": 2, "disagree": 0}, "on_each_pair's_order": {"agree": 1, "disagree": 0}, "mean_difference": 0.02, "mean_absolute_difference_as_percent_of_the_mean_size": 2.7, "mean_absolute_difference_in_changes_between_members_as_percent_of_their_mean_size": 25.0}, "rev-vdW-DF2 against r²SCAN+rVV10": {"on_each_member's_sign": {"agree": 2, "disagree": 0}, "on_each_pair's_order": {"agree": 0, "disagree": 0, "too_close_to_tell": 1}, "mean_difference": 0.035, "mean_absolute_difference_as_percent_of_the_mean_size": 4.7, "mean_absolute_difference_in_changes_between_members_as_percent_of_their_mean_size": 62.5}, "RPBE against r²SCAN+rVV10": {"on_each_member's_sign": {"agree": 2, "disagree": 0}, "on_each_pair's_order": {"agree": 0, "disagree": 0, "too_close_to_tell": 1}, "mean_difference": 0.365, "mean_absolute_difference_as_percent_of_the_mean_size": 49.3, "mean_absolute_difference_in_changes_between_members_as_percent_of_their_mean_size": 87.5}, "ωB97M-V on a cluster against r²SCAN+rVV10": {"on_each_member's_sign": {"agree": 2, "disagree": 0}, "on_each_pair's_order": {"agree": 1, "disagree": 0}, "mean_difference": 0.05, "mean_absolute_difference_as_percent_of_the_mean_size": 6.8, "mean_absolute_difference_in_changes_between_members_as_percent_of_their_mean_size": 100.0}}}, {"quantity": "the reaction energy, in eV", "methods_and_checks": ["Plane-wave PAW DFT on slabs in VASP 6.6.1, with no zero-point terms. A learned potential proposed the structures, r²SCAN+rVV10 converged them, and any other method is a single point on those. This sort of step missed our check against measurements. Against 4 measured apparent activation energies, of silanes with silica's OH and of water with Al–CH₃, with zero-point terms added, r²SCAN+rVV10 was off by 0.27 eV on average (31% of their mean size), and too low in 2. On the same structures the error was 0.26 eV (30%) in HSE06-D3(BJ), 0.28 eV (33%) in rev-vdW-DF2, 0.48 eV (56%) in RPBE. Of 5 differences over 0.3 eV between those cases, r²SCAN+rVV10 had the right sign in 3, and was off by 0.45 eV (55%) on average. One reference was measured in supercritical CO₂, and one is our slope through two measured rates. No barrier of a metal precursor, or on a nitride, was checked. As a rough test of energies, one molecule's ligand exchanges in r²SCAN+rVV10 released this share of a whole cycle's measured heat, which includes the film's condensation: 72% for Al₂O₃. These checks, and any counts of repeated searches, are from calculations in our DFT code, another code. On our DFT code's structures for 81 cases, VASP's barriers and energies differed from that code's by a mean 0.016 eV in r²SCAN+rVV10 (1.4% of their mean size), by 0.009 eV or less in HSE06-D3(BJ) and RPBE (under 1%), and by 0.031 eV in rev-vdW-DF2 (3%). In the 38 quickest of 64 cases that were repeated whole, r²SCAN+rVV10's values differed by a median 0.013 eV (1%). But three of those searches ended with another path or site, and had values up to fourfold, or 1.5 eV, apart. RPBE has no dispersion term, so can put a state that dispersion binds, as it does a large adsorbed molecule, far too high. The methods' agreement is therefore also counted without it. A value “on a cluster” is a hybrid's on the slab, corrected to the named method on a cluster that is cut from it, and so isn't independent of that hybrid's."], "members": [{"member": "H₂O", "r²SCAN+rVV10": -0.26, "HSE06-D3(BJ)": -0.18, "rev-vdW-DF2": -0.21, "RPBE": -0.19}, {"member": "NH₃", "r²SCAN+rVV10": -0.1, "HSE06-D3(BJ)": -0.13, "rev-vdW-DF2": -0.07, "RPBE": -0.05, "ωB97M-V on a cluster": -0.25}], "agreement": {"margin": 0.03, "all methods but RPBE and ωB97M-V on a cluster": {"on_each_member's_sign": {"agree": 2, "disagree": 0}, "on_each_pair's_order": {"agree": 1, "disagree": 0}}, "all methods": {"on_each_member's_sign": {"agree": 2, "disagree": 0}, "on_each_pair's_order": {"agree": 1, "disagree": 0}}, "HSE06-D3(BJ) against r²SCAN+rVV10": {"on_each_member's_sign": {"agree": 2, "disagree": 0}, "on_each_pair's_order": {"agree": 1, "disagree": 0}, "mean_difference": 0.025, "mean_absolute_difference_as_percent_of_the_mean_size": 30.6, "mean_absolute_difference_in_changes_between_members_as_percent_of_their_mean_size": 68.8}, "rev-vdW-DF2 against r²SCAN+rVV10": {"on_each_member's_sign": {"agree": 2, "disagree": 0}, "on_each_pair's_order": {"agree": 1, "disagree": 0}, "mean_difference": 0.04, "mean_absolute_difference_as_percent_of_the_mean_size": 22.2, "mean_absolute_difference_in_changes_between_members_as_percent_of_their_mean_size": 12.5}, "RPBE against r²SCAN+rVV10": {"on_each_member's_sign": {"agree": 2, "disagree": 0}, "on_each_pair's_order": {"agree": 1, "disagree": 0}, "mean_difference": 0.06, "mean_absolute_difference_as_percent_of_the_mean_size": 33.3, "mean_absolute_difference_in_changes_between_members_as_percent_of_their_mean_size": 12.5}}}]}